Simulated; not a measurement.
{"formula": "BeAlSiO4(OH)", "space_group": "P2_1/c", "property": "relaxed structure and ground state", "method": {"name": "rev-vdW-DF2", "program": "VASP 6.6.1", "in_general": "The crystal is relaxed with density functional theory in VASP, a plane-wave PAW code, using rev-vdW-DF2, a nonlocal van der Waals functional, with spin. DFT starts from a learned potential's guess (PET-MAD or PET-OMat) where that lies near the starting structure, and from the starting structure too where the guess goes far. A few collinear magnetic orders are tried wherever a moment survives, and the relaxation keeps the starting symmetry unless such an order lowers it. All this is at 0 K, for perfectly ordered crystals, without zero-point energy, spin–orbit coupling or a Hubbard U. VASP gives the energies, forces and stresses, and our own optimiser moves the atoms and the cell, with the stress corrected for the finite cutoff."}, "values": {"volume_Å3_per_atom": 8.8, "density_g_per_cm3": 3.04, "formation_energy_eV_per_atom": -2.703, "band_gap_eV": 5.46, "least_direct_gap_eV": 5.59, "magnetic_order": "none"}, "structure": {"cell": {"a": 4.655, "b": 14.388, "c": 4.807, "beta": 100.22}, "sites": [["Be", "4e", 0.0436, 0.1991, 0.3269], ["Al", "4e", 0.4576, 0.5555, 0.2482], ["H", "4e", 0.5146, 0.2053, 0.481], ["Si", "4e", 0.0362, 0.6001, 0.6772], ["O", "4e", 0.0285, 0.7003, 0.8445], ["O", "4e", 0.1506, 0.6228, 0.3779], ["O", "4e", 0.2625, 0.5315, 0.8819], ["O", "4e", 0.2909, 0.0535, 0.8988], ["O", "4e", 0.3805, 0.169, 0.3427]], "relaxed_in": "rev-vdW-DF2", "starting_structure": "a measured one from the Crystallography Open Database", "before_relaxation": {"space_group": "P2_1/c", "cell": {"a": 4.634, "b": 14.322, "c": 4.78, "beta": 100.31}, "sites": [["Be", "4e", 0.0429, 0.1994, 0.3259], ["Al", "4e", 0.4571, 0.5553, 0.2488], ["H", "4e", 0.489, 0.198, 0.437], ["Si", "4e", 0.0364, 0.6003, 0.6775], ["O", "4e", 0.0248, 0.6998, 0.8431], ["O", "4e", 0.1521, 0.623, 0.38], ["O", "4e", 0.263, 0.5324, 0.8818], ["O", "4e", 0.2887, 0.0531, 0.8994], ["O", "4e", 0.3794, 0.168, 0.3404]]}}, "measured": ["Measured at an unlisted temperature: a = 4.634 Å, b = 14.322 Å, c = 4.780 Å and β = 100.31° (Hazen et al., American Mineralogist 71, 977, 1986; COD 9001014). The relaxed volume is 1.5% larger. In the measured cell, the relaxed fractional coordinates put every atom but H within 0.02 Å of its measured place, and every H within 0.25 Å. A measured place of H is often rough, above all where it was found with X-rays, which hardly see H and put it too near the atom that it is bonded to."], "notes_on_the_results": {"notes": ["Relaxed BeAlSiO₄(OH): space group P2_1/c, 36 atoms in the primitive cell, 8.80 Å³ per atom, 3.04 g/cm³", "Neighbours: Be has 4 O (1 at 1.62, 1 at 1.64 and 2 at 1.67 Å) [BeO₄ tetrahedron, angles 104 to 114°]. Al has 6 O at 1.86 to 1.99 Å [AlO₆ octahedron, angles 80 to 99°]. H has 1 O at 0.98 Å, and faces 1 O at 2.14 Å (O–H···O 136°). Si has 4 O (2 at 1.64 and 2 at 1.65 Å) [SiO₄ tetrahedron]. O1 has 1 Si at 1.65 Å and 2 Be at 1.67 Å. O2 has 1 Be at 1.64 Å, 1 Si at 1.65 Å and 1 Al at 1.92 Å. O3 and O4 have 1 Si at 1.64 Å and 2 Al at 1.86 to 1.99 Å. O5 has 1 H at 0.98 Å, 1 Be at 1.62 Å and 1 Al at 1.88 Å. The shortest Be–Si distance is 2.78 Å, Be–Be 2.82 Å, Al–Al 2.87 Å, Be–Al 3.09 Å, Al–Si 3.14 Å and Si–Si 3.33 Å.", "DFT ends in this structure both from the starting structure and from a learned potential's guess.", "Formation energy: −2.703 eV per atom, from hcp Be (space group P6_3/mmc), fcc Al (space group Fm-3m), H₂ molecules, Si (space group Fd-3m) and O₂ molecules.", "Magnetism: no moments survive from a start with parallel spins.", "Band gap (rev-vdW-DF2): 5.46 eV, indirect, from the zone-boundary point k = (0, 0, 0.5) to Γ. The least direct gap is 5.59 eV, at Γ. Here k is in the reciprocal axes of the conventional cell."]}, "run_times": {"this_calculation": ["The learned potential PET-MAD, first guess at the structure, which DFT may not use (36 atoms): 20 s on 4 vCPUs (AMD EPYC).", "VASP, rev-vdW-DF2 single point, 3 runs (36 atoms): from 1.7 min (16 k-points, spin-polarised, light settings) to 3.6 min (72 k-points) on 32 vCPUs, summing to 7.0 min.", "The learned potential PET-OMat, finite-difference Hessian to precondition DFT's relaxation, 2 runs (36 atoms): 15 s each on 4 vCPUs (AMD EPYC).", "VASP, rev-vdW-DF2 relaxation, 2 runs (36 atoms): 3.8 min (16 k-points, 5 steps) and 6.7 min (12 k-points, 12 steps) on 32 vCPUs (Intel Xeon).", "VASP, rev-vdW-DF2 single point with band energies (36 atoms, 30 k-points, bands at 102 k-points): 5.2 min on 32 vCPUs (Intel Xeon).", "Together these used 12 vCPU-hours."]}}